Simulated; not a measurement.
{"formula": "NiPd3Cu4", "space_group": "Immm", "property": "magnetic ordering temperature, exchange couplings and magnons", "method": {"name": "r²SCAN linear response, with a classical Monte Carlo", "program": "The DFT code and UppASD 6.0.2"}, "notes": ["The spins are turned slightly, with all the electrons free to relax, and the energy is mapped on E = −Σ J e·e over pairs of unit vectors, so a positive J favours parallel spins.", "The model leaves out anisotropy, which can hold a collinear order against a small gain.", "The Curie–Weiss temperature is much rougher than an ordering temperature, and can have the wrong sign where couplings compete.", "A coupling's neighbours are the number of such pairs that an atom of its first site has, on average.", "An element's sites are numbered as they come in the structure.", "The remaining notes are on the crystal's structure and ground state.", "r²SCAN can give a metal moments that are too large, or that the real one lacks, and can choose the wrong order."], "caution": "Some of these results are doubtful; see the notes after them.", "values": {"curie_temperature_K": null, "mean_field_temperature_K": 191, "curie_weiss_temperature_K": 189, "model_keeps_the_order": false, "magnon_bandwidth_meV": null, "mean_spins_with_what_they_induce_μB": {"Ni": 0.88}, "chief_couplings": [{"pair": "Ni–Ni", "distance_Å": 2.75, "neighbours": 2, "J_meV": 13.9}, {"pair": "Ni–Ni", "distance_Å": 4.28, "neighbours": 2, "J_meV": 3.9}, {"pair": "Ni–Ni", "distance_Å": 5.09, "neighbours": 4, "J_meV": 1.3}, {"pair": "Ni–Ni", "distance_Å": 5.49, "neighbours": 2, "J_meV": 3.9}, {"pair": "Ni–Ni", "distance_Å": 8.99, "neighbours": 4, "J_meV": -1.1}, {"pair": "Ni–Ni", "distance_Å": 10.17, "neighbours": 4, "J_meV": 1.0}, {"pair": "Ni–Ni", "distance_Å": 13.13, "neighbours": 4, "J_meV": -0.18}, {"pair": "Ni–Ni", "distance_Å": 13.13, "neighbours": 8, "J_meV": -0.01}, {"pair": "Ni–Ni", "distance_Å": 13.97, "neighbours": 4, "J_meV": 1.0}]}, "structure": {"cell": {"a": 2.745, "b": 4.283, "c": 17.363}, "sites": [["Ni", "2a", 0, 0, 0], ["Pd", "2c", 0.5, 0.5, 0], ["Pd", "4j", 0.5, 0, 0.3615], ["Cu", "4i", 0, 0, 0.2351], ["Cu", "4j", 0.5, 0, 0.1155]], "relaxed_in": "r²SCAN", "starting_structure": "a calculated one from the Alexandria database"}, "ground_state": {"method": "r²SCAN", "program": "dft", "energy_above_hull_meV_per_atom": 92, "magnetic_order": "ferromagnetic", "kind_of_order_is_decided_in_this_method": false}, "notes_on_the_results": {"notes": ["In this calculation it is a metal. The moment on Pd1 (0.14 μB) counts as induced, and not as a spin. Induced moments are by Hirshfeld's partitioning.", "All of one atom's couplings add up to: Ni +48.9 meV. The model fades them out between 12 and 24 Å, and each sum is of the faded ones, though the chief couplings are given whole.", "Cooled in UppASD, the model ends in another collinear order, 0.17 meV per spin below this order. That gain is 0.7% of the cooled state's energy. In that state the Ni–Ni pairs at 9.05 Å that are parallel in this order have a mean cosine of −1.00, and the Ni–Ni pairs at 13.13 Å that are parallel in this order have a mean cosine of −0.33.", "In a classical Monte Carlo (UppASD) the cooled state orders at 93 K, against 191 K in mean field. Since that state isn't the collinear order that was calculated, only the mean-field figure, which is nearly the same for both, is given as a value. In one direction its order has next to no stiffness, since its layers or chains are hardly coupled or since couplings cancel, and a lone layer or chain of such spins never quite orders. So the Monte Carlo's figure is only an estimate: the temperature at which the order spreads across the finite sample that was simulated, or across one of its layers. Whether and where the real crystal orders would depend on its anisotropy and on quantum fluctuations, which are left out.", "The response is on a k-mesh of 960 points, with a smearing of 0.1 eV.", "A metal's distant couplings converge slowly. In our test on 142 metals of up to 16 atoms, by the force theorem, a k-mesh 1.5 times as fine, with the couplings faded out by 36 Å, changed the mean-field temperature by a median 1%. It changed those stiffnesses and magnon speeds that we would give as values by a median 3%, and one in ten by over 14%, and it reversed the order's stability against small turns in 9 of the metals.", "The remaining notes are on the crystal's structure and ground state.", "The magnetic order is undecided, since the lowest states are too close to rank with confidence."]}, "run_times": {"this_property": ["r²SCAN single point (8 atoms, 160 k-points, spin-polarised, light settings): 17 s on 4 vCPUs (Intel Xeon).", "r²SCAN single point with exchange couplings (8 atoms, 960 k-points, spin-polarised): 12 min on 8 vCPUs (Intel Xeon).", "UppASD, classical Heisenberg Monte Carlo temperature scan with the model's ground state (1 spin and 280 couplings per cell, supercells of some thousands of spins): 10 min on 2 vCPUs (Intel Xeon).", "Together these used 2.0 vCPU-hours."]}}